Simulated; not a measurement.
{"formula": "CrNbN", "space_group": "P4/nmm", "property": "band gap", "method": {"name": "HSE06, without phonons or spin–orbit coupling", "program": "dft", "known_error": "In our tests HSE06 left no gap in two magnets that are measured to have one of about 1 eV or more."}, "notes": ["The calculation keeps the crystal's symmetry, so it could miss a gap that needs orbitals or charges to order, or atoms to pair.", "Spin–orbit coupling, which is left out, can open a gap in a partly filled 4d or 5d shell.", "The remaining notes are on the crystal's structure and ground state.", "r²SCAN can give a metal moments that are too large, or that the real one lacks, and can choose the wrong order.", "r²SCAN puts the magnetic metals Cr, Fe and Co too low in energy beside many of their compounds, so this crystal's energy above the hull may be too high."], "structure": {"origin_choice": 2, "cell": {"a": 3.027, "c": 7.405}, "sites": [["Cr", "2c", 0.25, 0.25, 0.0894], ["Nb", "2c", 0.25, 0.25, 0.6746], ["N", "2c", 0.25, 0.25, 0.3636]], "relaxed_in": "r²SCAN", "starting_structure": "a measured one from the Crystallography Open Database"}, "values": {"band_gap_eV": 0.0}, "ground_state": {"method": "r²SCAN", "program": "dft", "energy_above_hull_meV_per_atom": 70, "band_gap_eV": 0.0, "magnetic_order": "antiferromagnetic"}, "run_times": {"this_property": ["HSE06 single point with band energies, 2 runs (12 atoms, 100 k-points, bands at 8 k-points, spin-polarised): 4.4 to 6.7 min each on 16 vCPUs (AMD EPYC).", "PBEsol+U single point, 5 runs (12 atoms, 25 k-points, spin-polarised): 9 to 32 s each on 4 vCPUs (AMD EPYC), summing to 77 s.", "PBEsol+U search for the lowest filling of the orbitals (12 atoms, 25 k-points, spin-polarised, light settings): 3.0 min on 4 vCPUs (AMD EPYC).", "Together these used 3.2 vCPU-hours."]}}